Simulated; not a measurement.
{"material": "amorphous Ti₀.₈B₀.₂O₁.₃₈N₀.₃₅ on GaN", "family": "amorphous insulators on GaN and silicon carbide", "design": {"channel": "GaN", "host": "Ti", "guest": "B", "share": 0.2, "nitrogen": 0.2}, "what": "one periodic stack of amorphous Ti₀.₈B₀.₂O₁.₃₈N₀.₃₅ and GaN(0001), with two interfaces", "formula": "Ga120Ti36B9H18N137O69", "method": "Quenched from the melt with the learned potential PET-MAD, and partly relaxed in r²SCAN with the channel's inner planes held. The barriers use this stack's line-up, HSE06 edges for the channel, and dielectric-dependent PBE0 edges for the vibrating glass. The channel is two mirrored halves, whose backs are capped with hydrogen and face each other across a gap.", "check_against_measurements": {"summary": "Barriers for holes were compared with 18 photoemission values from three groups, mostly of simple oxides on GaN. A change of insulator within one group's values was 0.63 eV off, against 1.03 eV for predicting no change, but among the metal oxides alone it was hardly better than predicting no change. Barriers for electrons failed the same check (1.6 eV off, no better than no change), and oxynitrides, the interface's own dipole and the other properties are unchecked.", "properties": {"barrier for holes": {"bar": "missed, with an error in a change of 0.63 eV, where 0.5 was allowed and predicting no change gives 1.03", "least_change_taken_as_resolved": "0.65 eV"}}, "failed": {"barrier for electrons": "an error in a change of 1.63 eV, against a bar of 0.50 and 1.60 for predicting no change"}}, "known_limit": "Against 12 measured cases on GaN and SiC, ten of this method's conduction edges were within about 0.8 eV, as often high as low. MgO's was about 3 eV too low, and that of an oxide of Al and Ti 1.5 eV too high. So a change in the barrier for electrons between insulators was no better than predicting none.", "caveats": ["By our own rule, a cell is partly crystallised if its cations' strongest Bragg peak is over half a perfect crystal's. Glassy ones have 0.15 to 0.4 of it, and some lie between.", "The hybrid's gaps of these glasses can miss those of real films by about 2 eV either way. Silica's is 9.9 eV against a measured 8.9 (Afanas'ev and Stesmans, 2000), and MgO's barriers on GaN are 2.3 eV for holes and 0.1 for electrons, against a measured 1.2 and 2.8 (Supardan and colleagues, 2019)."], "against_photoemission": "This very pair wasn't compared. In the check's TiO₂ on GaN, the insulator's conduction edge over the channel's valence edge is 0.53 eV above one group's measured value, and the barrier for holes is 0.34 eV above one group's measured value. Nitrogen moves the valence edge, and this design may miss by another amount.", "quench_ps": 13.8, "partly_crystallised": false, "strongest_bragg_peak_of_the_cations": 0.232, "barriers_ev": {"electrons": 0.413, "holes": 0.408}, "r2scan_gap_at_one_k_point_ev": 1.884, "largest_force_left_ev_angstrom": 0.135, "structure_from_learned_potential": {"lattice_angstrom": [[9.567, 5.524, 0.0], [-9.567, 5.524, 0.0], [0.0, 0.0, 45.861]], "sites_fractional": [["Ga", 0.0038, 0.5013, 0.6112], ["Ga", 0.169, 0.8356, 0.6089], ["Ga", 0.0015, 0.9988, 0.6115], ["Ga", 0.1697, 0.336, 0.6134], ["Ga", 0.3424, 0.6685, 0.6143], ["Ga", 0.3372, 0.1663, 0.611], ["Ga", 0.504, 0.4963, 0.612], ["Ga", 0.6704, 0.8331, 0.6121], ["Ga", 0.5035, 0.0012, 0.6115], ["Ga", 0.6705, 0.3363, 0.6109], ["Ga", 0.8418, 0.6684, 0.6121], ["Ga", 0.8383, 0.1702, 0.612], ["N", 0.1759, 0.6696, 0.599], ["N", 0.337, 1.0, 0.5965], ["N", 0.1686, 0.1681, 0.5991], ["N", 0.3385, 0.5019, 0.5986], ["N", 0.5047, 0.8333, 0.5982], ["N", 0.5016, 0.332, 0.597], ["N", 0.6709, 0.6655, 0.599], ["N", 0.8353, 0.0009, 0.5984], ["N", 0.6702, 0.1682, 0.5983], ["N", 0.8378, 0.5022, 0.597], ["N", 0.0033, 0.835, 0.596], ["N", 0.0049, 0.3351, 0.597], ["Ga", 0.1684, 0.6666, 0.5556], ["Ga", 0.334, 0.0002, 0.5545], ["Ga", 0.1668, 0.1672, 0.5558], ["Ga", 0.3338, 0.5003, 0.5558], ["Ga", 0.5001, 0.8327, 0.5555], ["Ga", 0.5001, 0.3333, 0.5548], ["Ga", 0.6673, 0.6664, 0.5557], ["Ga", 0.8335, 0.0002, 0.5555], ["Ga", 0.6673, 0.1669, 0.5554], ["Ga", 0.834, 0.5006, 0.555], ["Ga", 0.9999, 0.8334, 0.5544], ["Ga", 0.0009, 0.3335, 0.5551], ["N", 0.0, 0.5, 0.5412], ["N", 0.1667, 0.8333, 0.5412], ["N", 0.0, 0.0, 0.5412], ["N", 0.1667, 0.3333, 0.5412], ["N", 0.3333, 0.6667, 0.5412], ["N", 0.3333, 0.1667, 0.5412], ["N", 0.5, 0.5, 0.5412], ["N", 0.6667, 0.8333, 0.5412], ["N", 0.5, 0.0, 0.5412], ["N", 0.6667, 0.3333, 0.5412], ["N", 0.8333, 0.6667, 0.5412], ["N", 0.8333, 0.1667, 0.5412], ["Ga", 0.0, 0.5, 0.4985], ["Ga", 0.1667, 0.8333, 0.4985], ["Ga", 0.0, 0.0, 0.4985], ["Ga", 0.1667, 0.3333, 0.4985], ["Ga", 0.3333, 0.6667, 0.4985], ["Ga", 0.3333, 0.1667, 0.4985], ["Ga", 0.5, 0.5, 0.4985], ["Ga", 0.6667, 0.8333, 0.4985], ["Ga", 0.5, 0.0, 0.4985], ["Ga", 0.6667, 0.3333, 0.4985], ["Ga", 0.8333, 0.6667, 0.4985], ["Ga", 0.8333, 0.1667, 0.4985], ["N", 0.1667, 0.6667, 0.4846], ["N", 0.3333, 1.0, 0.4846], ["N", 0.1667, 0.1667, 0.4846], ["N", 0.3333, 0.5, 0.4846], ["N", 0.5, 0.8333, 0.4846], ["N", 0.5, 0.3333, 0.4846], ["N", 0.6667, 0.6667, 0.4846], ["N", 0.8333, 1.0, 0.4846], ["N", 0.6667, 0.1667, 0.4846], ["N", 0.8333, 0.5, 0.4846], ["N", 0.0, 0.8333, 0.4846], ["N", 1.0, 0.3333, 0.4846], ["Ga", 0.1667, 0.6667, 0.4419], ["Ga", 0.3333, 1.0, 0.4419], ["Ga", 0.1667, 0.1667, 0.4419], ["Ga", 0.3333, 0.5, 0.4419], ["Ga", 0.5, 0.8333, 0.4419], ["Ga", 0.5, 0.3333, 0.4419], ["Ga", 0.6667, 0.6667, 0.4419], ["Ga", 0.8333, 1.0, 0.4419], ["Ga", 0.6667, 0.1667, 0.4419], ["Ga", 0.8333, 0.5, 0.4419], ["Ga", 0.0, 0.8333, 0.4419], ["Ga", 1.0, 0.3333, 0.4419], ["N", 0.0, 0.5, 0.4279], ["N", 0.1667, 0.8333, 0.4279], ["N", 0.0, 0.0, 0.4279], ["N", 0.1667, 0.3333, 0.4279], ["N", 0.3333, 0.6667, 0.4279], ["N", 0.3333, 0.1667, 0.4279], ["N", 0.5, 0.5, 0.4279], ["N", 0.6667, 0.8333, 0.4279], ["N", 0.5, 0.0, 0.4279], ["N", 0.6667, 0.3333, 0.4279], ["N", 0.8333, 0.6667, 0.4279], ["N", 0.8333, 0.1667, 0.4279], ["Ga", 0.0, 0.5, 0.3853], ["Ga", 0.1667, 0.8333, 0.3853], ["Ga", 0.0, 0.0, 0.3853], ["Ga", 0.1667, 0.3333, 0.3853], ["Ga", 0.3333, 0.6667, 0.3853], ["Ga", 0.3333, 0.1667, 0.3853], ["Ga", 0.5, 0.5, 0.3853], ["Ga", 0.6667, 0.8333, 0.3853], ["Ga", 0.5, 0.0, 0.3853], ["Ga", 0.6667, 0.3333, 0.3853], ["Ga", 0.8333, 0.6667, 0.3853], ["Ga", 0.8333, 0.1667, 0.3853], ["N", 0.1667, 0.6667, 0.3713], ["N", 0.3333, 1.0, 0.3713], ["N", 0.1667, 0.1667, 0.3713], ["N", 0.3333, 0.5, 0.3713], ["N", 0.5, 0.8333, 0.3713], ["N", 0.5, 0.3333, 0.3713], ["N", 0.6667, 0.6667, 0.3713], ["N", 0.8333, 1.0, 0.3713], ["N", 0.6667, 0.1667, 0.3713], ["N", 0.8333, 0.5, 0.3713], ["N", 0.0, 0.8333, 0.3713], ["N", 1.0, 0.3333, 0.3713], ["H", 0.3333, 1.0, 0.3491], ["H", 0.1667, 0.1667, 0.3491], ["H", 0.3333, 0.5, 0.3491], ["H", 0.5, 0.8333, 0.3491], ["H", 0.6667, 0.6667, 0.3491], ["H", 0.6667, 0.1667, 0.3491], ["H", 0.8333, 0.5, 0.3491], ["H", 0.0, 0.8333, 0.3491], ["H", 1.0, 0.3333, 0.3491], ["Ga", 0.9964, 0.5041, 0.9996], ["Ga", 0.1637, 0.8364, 0.0037], ["Ga", 0.9935, 1.0, 0.9993], ["Ga", 0.1522, 0.3307, 0.999], ["Ga", 0.3324, 0.6691, 0.0006], ["Ga", 0.3298, 0.1729, 0.999], ["Ga", 0.4943, 0.5031, 0.9981], ["Ga", 0.6631, 0.8414, 0.9993], ["Ga", 0.4883, 0.9999, 0.0013], ["Ga", 0.6628, 0.3371, 0.0012], ["Ga", 0.8309, 0.6693, 0.003], ["Ga", 0.8235, 0.1702, 0.9995], ["N", 0.1654, 0.6678, 0.0144], ["N", 0.3273, 0.0071, 0.0151], ["N", 0.1595, 0.1673, 0.0126], ["N", 0.324, 0.4959, 0.0128], ["N", 0.4982, 0.8371, 0.0148], ["N", 0.4961, 0.3393, 0.0135], ["N", 0.6623, 0.6723, 0.0126], ["N", 0.8294, 0.0052, 0.0131], ["N", 0.6569, 0.1669, 0.0142], ["N", 0.8303, 0.5018, 0.015], ["N", 0.9976, 0.8387, 0.0153], ["N", 0.9897, 0.3354, 0.0142], ["Ga", 0.1666, 0.6659, 0.0569], ["Ga", 0.3333, 0.0018, 0.0572], ["Ga", 0.1658, 0.1667, 0.0558], ["Ga", 0.332, 0.4988, 0.0559], ["Ga", 0.5002, 0.8338, 0.0569], ["Ga", 0.4993, 0.3342, 0.0562], ["Ga", 0.6653, 0.6673, 0.0561], ["Ga", 0.8329, 0.0008, 0.0562], ["Ga", 0.6659, 0.1667, 0.0567], ["Ga", 0.8335, 0.4997, 0.0571], ["Ga", 0.9999, 0.8347, 0.0575], ["Ga", 0.9987, 0.3336, 0.0565], ["N", 0.0, 0.5, 0.0706], ["N", 0.1667, 0.8333, 0.0706], ["N", 0.0, 0.0, 0.0706], ["N", 0.1667, 0.3333, 0.0706], ["N", 0.3333, 0.6667, 0.0706], ["N", 0.3333, 0.1667, 0.0706], ["N", 0.5, 0.5, 0.0706], ["N", 0.6667, 0.8333, 0.0706], ["N", 0.5, 0.0, 0.0706], ["N", 0.6667, 0.3333, 0.0706], ["N", 0.8333, 0.6667, 0.0706], ["N", 0.8333, 0.1667, 0.0706], ["Ga", 0.0, 0.5, 0.1133], ["Ga", 0.1667, 0.8333, 0.1133], ["Ga", 0.0, 0.0, 0.1133], ["Ga", 0.1667, 0.3333, 0.1133], ["Ga", 0.3333, 0.6667, 0.1133], ["Ga", 0.3333, 0.1667, 0.1133], ["Ga", 0.5, 0.5, 0.1133], ["Ga", 0.6667, 0.8333, 0.1133], ["Ga", 0.5, 0.0, 0.1133], ["Ga", 0.6667, 0.3333, 0.1133], ["Ga", 0.8333, 0.6667, 0.1133], ["Ga", 0.8333, 0.1667, 0.1133], ["N", 0.1667, 0.6667, 0.1272], ["N", 0.3333, 1.0, 0.1272], ["N", 0.1667, 0.1667, 0.1272], ["N", 0.3333, 0.5, 0.1272], ["N", 0.5, 0.8333, 0.1272], ["N", 0.5, 0.3333, 0.1272], ["N", 0.6667, 0.6667, 0.1272], ["N", 0.8333, 1.0, 0.1272], ["N", 0.6667, 0.1667, 0.1272], ["N", 0.8333, 0.5, 0.1272], ["N", 0.0, 0.8333, 0.1272], ["N", 1.0, 0.3333, 0.1272], ["Ga", 0.1667, 0.6667, 0.1699], ["Ga", 0.3333, 1.0, 0.1699], ["Ga", 0.1667, 0.1667, 0.1699], ["Ga", 0.3333, 0.5, 0.1699], ["Ga", 0.5, 0.8333, 0.1699], ["Ga", 0.5, 0.3333, 0.1699], ["Ga", 0.6667, 0.6667, 0.1699], ["Ga", 0.8333, 1.0, 0.1699], ["Ga", 0.6667, 0.1667, 0.1699], ["Ga", 0.8333, 0.5, 0.1699], ["Ga", 0.0, 0.8333, 0.1699], ["Ga", 1.0, 0.3333, 0.1699], ["N", 0.0, 0.5, 0.1838], ["N", 0.1667, 0.8333, 0.1838], ["N", 0.0, 0.0, 0.1838], ["N", 0.1667, 0.3333, 0.1838], ["N", 0.3333, 0.6667, 0.1838], ["N", 0.3333, 0.1667, 0.1838], ["N", 0.5, 0.5, 0.1838], ["N", 0.6667, 0.8333, 0.1838], ["N", 0.5, 0.0, 0.1838], ["N", 0.6667, 0.3333, 0.1838], ["N", 0.8333, 0.6667, 0.1838], ["N", 0.8333, 0.1667, 0.1838], ["Ga", 0.0, 0.5, 0.2265], ["Ga", 0.1667, 0.8333, 0.2265], ["Ga", 0.0, 0.0, 0.2265], ["Ga", 0.1667, 0.3333, 0.2265], ["Ga", 0.3333, 0.6667, 0.2265], ["Ga", 0.3333, 0.1667, 0.2265], ["Ga", 0.5, 0.5, 0.2265], ["Ga", 0.6667, 0.8333, 0.2265], ["Ga", 0.5, 0.0, 0.2265], ["Ga", 0.6667, 0.3333, 0.2265], ["Ga", 0.8333, 0.6667, 0.2265], ["Ga", 0.8333, 0.1667, 0.2265], ["N", 0.1667, 0.6667, 0.2405], ["N", 0.3333, 1.0, 0.2405], ["N", 0.1667, 0.1667, 0.2405], ["N", 0.3333, 0.5, 0.2405], ["N", 0.5, 0.8333, 0.2405], ["N", 0.5, 0.3333, 0.2405], ["N", 0.6667, 0.6667, 0.2405], ["N", 0.8333, 1.0, 0.2405], ["N", 0.6667, 0.1667, 0.2405], ["N", 0.8333, 0.5, 0.2405], ["N", 0.0, 0.8333, 0.2405], ["N", 1.0, 0.3333, 0.2405], ["H", 0.3333, 1.0, 0.2627], ["H", 0.1667, 0.1667, 0.2627], ["H", 0.3333, 0.5, 0.2627], ["H", 0.5, 0.8333, 0.2627], ["H", 0.6667, 0.6667, 0.2627], ["H", 0.6667, 0.1667, 0.2627], ["H", 0.8333, 0.5, 0.2627], ["H", 0.0, 0.8333, 0.2627], ["H", 1.0, 0.3333, 0.2627], ["O", 0.167, 0.8657, 0.748], ["O", 0.8331, 0.5579, 0.9138], ["O", 0.0167, 0.4194, 0.8505], ["Ti", 0.0514, 0.4375, 0.7553], ["O", 0.2477, 0.0905, 0.9002], ["Ti", 0.9899, 0.6663, 0.9415], ["O", 0.2584, 0.9805, 0.8069], ["O", 0.0907, 0.683, 0.8175], ["Ti", 0.6453, 0.4405, 0.6816], ["O", 0.008, 0.8102, 0.9118], ["Ti", 0.7947, 0.5379, 0.7611], ["O", 0.3338, 0.1946, 0.9592], ["N", 0.8722, 0.4251, 0.7499], ["O", 0.1248, 0.6567, 0.8943], ["O", 0.5358, 0.3561, 0.9093], ["O", 0.5987, 0.1553, 0.9139], ["O", 0.5363, 0.1624, 0.8471], ["Ti", 0.6907, 0.3611, 0.9241], ["N", 0.492, 0.6878, 0.817], ["Ti", 0.3298, 0.9936, 0.6695], ["Ti", 0.3497, 0.4895, 0.6707], ["Ti", 0.955, 0.2762, 0.9343], ["Ti", 0.8181, 0.709, 0.8929], ["Ti", 0.9658, 0.1326, 0.7669], ["O", 0.3781, 0.8469, 0.7016], ["O", 0.8764, 0.0974, 0.9142], ["N", 0.3502, 0.5987, 0.9059], ["O", 0.1486, 0.2076, 0.802], ["B", 0.4959, 0.9751, 0.7729], ["Ti", 0.5529, 0.0571, 0.8792], ["O", 0.869, 0.1956, 0.6515], ["Ti", 0.1995, 0.0903, 0.7844], ["O", 0.3415, 0.4342, 0.7091], ["O", 0.5429, 0.3026, 0.7072], ["N", 0.5268, 0.8944, 0.9047], ["Ti", 0.3547, 0.2533, 0.9224], ["N", 0.447, 0.9698, 0.9607], ["O", 0.0788, 0.2961, 0.9611], ["O", 0.8661, 0.1361, 0.7994], ["O", 0.8413, 0.5629, 0.8], ["O", 0.6727, 0.3558, 0.9614], ["Ti", 0.9434, 0.4733, 0.8188], ["O", 0.3441, 0.1371, 0.6503], ["O", 0.1785, 0.8294, 0.9631], ["O", 0.0926, 0.857, 0.8538], ["N", 0.8858, 0.7033, 0.6528], ["O", 0.8547, 0.3479, 0.9107], ["Ti", 0.5137, 0.8635, 0.6763], ["Ti", 0.4942, 0.6691, 0.9379], ["O", 0.6238, 0.4032, 0.8424], ["O", 0.7018, 0.7184, 0.9191], ["N", 0.1777, 0.3659, 0.6549], ["O", 0.1072, 0.2995, 0.748], ["O", 0.7477, 0.9339, 0.8366], ["Ti", 0.0193, 0.8767, 0.7326], ["O", 0.1514, 0.8554, 0.6508], ["O", 0.4161, 0.8358, 0.7656], ["O", 0.6733, 0.8335, 0.6537], ["Ti", 0.4735, 0.6963, 0.7748], ["O", 0.31, 0.0472, 0.7064], ["O", 0.5203, 0.7001, 0.7326], ["Ti", 0.3044, 0.3687, 0.746], ["B", 0.6348, 0.2866, 0.8368], ["O", 0.3395, 0.9265, 0.8678], ["B", 0.7647, 0.9811, 0.7177], ["N", 0.743, 0.6617, 0.8511], ["O", 0.3779, 0.6871, 0.9617], ["O", 0.0143, 0.8439, 0.6921], ["O", 0.7862, 0.1658, 0.9591], ["Ti", 0.7178, 0.0983, 0.8214], ["O", 0.0041, 0.5235, 0.959], ["N", 0.3343, 0.2178, 0.7577], ["O", 0.2889, 0.8726, 0.9194], ["Ti", 0.9749, 0.6171, 0.677], ["Ti", 0.3394, 0.7515, 0.8912], ["B", 0.7378, 0.5262, 0.8501], ["Ti", 0.238, 0.8487, 0.8324], ["O", 0.023, 0.1861, 0.8545], ["N", 0.7281, 0.109, 0.8641], ["O", 0.4877, 0.47, 0.6529], ["O", 0.6633, 0.98, 0.7012], ["O", 0.2717, 0.3515, 0.9133], ["N", 0.8741, 0.5443, 0.8568], ["Ti", 0.2466, 0.7679, 0.7314], ["Ti", 0.1801, 0.9135, 0.8926], ["O", 0.202, 0.605, 0.7518], ["O", 0.9536, 0.97, 0.959], ["O", 0.3864, 0.6701, 0.6559], ["N", 0.8225, 0.4843, 0.6997], ["O", 0.8799, 0.6881, 0.9645], ["Ti", 0.0038, 0.3472, 0.6688], ["Ti", 0.9387, 0.7257, 0.829], ["O", 0.3691, 0.503, 0.7722], ["O", 0.6276, 0.5114, 0.7507], ["O", 0.5061, 0.0784, 0.7553], ["O", 0.7485, 0.2966, 0.8209], ["B", 0.3666, 0.6265, 0.8341], ["N", 0.0425, 0.409, 0.7962], ["Ti", 0.9781, 0.4896, 0.8845], ["O", 0.6737, 0.6284, 0.6942], ["B", 0.3071, 0.892, 0.9491], ["O", 0.6688, 0.7645, 0.7768], ["O", 0.5616, 0.0029, 0.7997], ["O", 0.9866, 0.9566, 0.6514], ["B", 0.2391, 0.4533, 0.9081], ["O", 0.4998, 0.5338, 0.9581], ["O", 0.2795, 0.4823, 0.8359], ["Ti", 0.8329, 0.9205, 0.931], ["Ti", 0.6757, 0.6952, 0.7343], ["O", 0.3292, 0.7153, 0.8485], ["O", 0.6639, 0.8718, 0.9557], ["O", 0.8297, 0.0786, 0.7398], ["Ti", 0.6948, 0.7694, 0.8193], ["O", 0.1127, 0.6737, 0.7054], ["N", 0.0384, 0.0157, 0.7599], ["O", 0.0975, 0.4082, 0.9061], ["O", 0.8775, 0.7156, 0.747], ["B", 0.8788, 0.4206, 0.7184], ["Ti", 0.6039, 0.0137, 0.9385], ["Ti", 0.435, 0.165, 0.7322], ["O", 0.8747, 0.9039, 0.888], ["N", 0.8106, 0.8785, 0.7142], ["B", 0.0191, 0.8512, 0.66], ["O", 0.9678, 0.371, 0.7093], ["Ti", 0.1121, 0.3328, 0.8266], ["Ti", 0.8654, 0.0555, 0.8704], ["N", 0.4801, 0.9758, 0.6524], ["Ti", 0.7942, 0.8014, 0.6758], ["O", 0.6667, 0.3655, 0.6499], ["O", 0.8924, 0.8293, 0.809], ["N", 0.0075, 0.5032, 0.6522]]}, "structure_after_r2scan": {"lattice_angstrom": [[9.567, 5.524, 0.0], [-9.567, 5.524, 0.0], [0.0, 0.0, 45.861]], "sites_fractional": [["Ga", 0.0053, 0.5019, 0.6119], ["Ga", 0.1686, 0.835, 0.609], ["Ga", 0.9996, 0.9961, 0.6112], ["Ga", 0.1705, 0.3348, 0.6129], ["Ga", 0.3422, 0.6661, 0.6145], ["Ga", 0.3372, 0.1683, 0.6107], ["Ga", 0.5029, 0.496, 0.6114], ["Ga", 0.6705, 0.8317, 0.6124], ["Ga", 0.5021, 0.9984, 0.6125], ["Ga", 0.67, 0.3354, 0.6114], ["Ga", 0.8424, 0.6655, 0.6122], ["Ga", 0.8379, 0.1692, 0.6115], ["N", 0.1763, 0.6696, 0.599], ["N", 0.3374, 0.0007, 0.597], ["N", 0.1672, 0.1659, 0.5988], ["N", 0.3377, 0.5008, 0.5979], ["N", 0.5048, 0.8323, 0.5985], ["N", 0.5028, 0.3322, 0.5968], ["N", 0.6721, 0.6651, 0.5991], ["N", 0.8344, 0.9997, 0.5983], ["N", 0.6683, 0.1664, 0.5988], ["N", 0.8384, 0.4995, 0.5973], ["N", 0.0028, 0.833, 0.5957], ["N", 0.0051, 0.3353, 0.5972], ["Ga", 0.1685, 0.6666, 0.5557], ["Ga", 0.3343, 0.0003, 0.5549], ["Ga", 0.1665, 0.167, 0.5556], ["Ga", 0.3335, 0.5003, 0.5556], ["Ga", 0.5001, 0.8328, 0.5558], ["Ga", 0.5004, 0.3334, 0.5548], ["Ga", 0.6676, 0.6664, 0.5558], ["Ga", 0.8332, 1.0, 0.5554], ["Ga", 0.6667, 0.1666, 0.5557], ["Ga", 0.8342, 0.5002, 0.5552], ["Ga", 0.9999, 0.8331, 0.5543], ["Ga", 0.001, 0.3339, 0.5552], ["N", 0.0, 0.5, 0.5412], ["N", 0.1667, 0.8333, 0.5412], ["N", 0.0, 0.0, 0.5412], ["N", 0.1667, 0.3333, 0.5412], ["N", 0.3333, 0.6667, 0.5412], ["N", 0.3333, 0.1667, 0.5412], ["N", 0.5, 0.5, 0.5412], ["N", 0.6667, 0.8333, 0.5412], ["N", 0.5, 0.0, 0.5412], ["N", 0.6667, 0.3333, 0.5412], ["N", 0.8333, 0.6667, 0.5412], ["N", 0.8333, 0.1667, 0.5412], ["Ga", 0.0, 0.5, 0.4985], ["Ga", 0.1667, 0.8333, 0.4985], ["Ga", 0.0, 0.0, 0.4985], ["Ga", 0.1667, 0.3333, 0.4985], ["Ga", 0.3333, 0.6667, 0.4985], ["Ga", 0.3333, 0.1667, 0.4985], ["Ga", 0.5, 0.5, 0.4985], ["Ga", 0.6667, 0.8333, 0.4985], ["Ga", 0.5, 0.0, 0.4985], ["Ga", 0.6667, 0.3333, 0.4985], ["Ga", 0.8333, 0.6667, 0.4985], ["Ga", 0.8333, 0.1667, 0.4985], ["N", 0.1667, 0.6667, 0.4846], ["N", 0.3333, 1.0, 0.4846], ["N", 0.1667, 0.1667, 0.4846], ["N", 0.3333, 0.5, 0.4846], ["N", 0.5, 0.8333, 0.4846], ["N", 0.5, 0.3333, 0.4846], ["N", 0.6667, 0.6667, 0.4846], ["N", 0.8333, 1.0, 0.4846], ["N", 0.6667, 0.1667, 0.4846], ["N", 0.8333, 0.5, 0.4846], ["N", 0.0, 0.8333, 0.4846], ["N", 1.0, 0.3333, 0.4846], ["Ga", 0.1667, 0.6667, 0.4419], ["Ga", 0.3333, 1.0, 0.4419], ["Ga", 0.1667, 0.1667, 0.4419], ["Ga", 0.3333, 0.5, 0.4419], ["Ga", 0.5, 0.8333, 0.4419], ["Ga", 0.5, 0.3333, 0.4419], ["Ga", 0.6667, 0.6667, 0.4419], ["Ga", 0.8333, 1.0, 0.4419], ["Ga", 0.6667, 0.1667, 0.4419], ["Ga", 0.8333, 0.5, 0.4419], ["Ga", 0.0, 0.8333, 0.4419], ["Ga", 1.0, 0.3333, 0.4419], ["N", 0.0, 0.5, 0.4279], ["N", 0.1667, 0.8333, 0.4279], ["N", 0.0, 0.0, 0.4279], ["N", 0.1667, 0.3333, 0.4279], ["N", 0.3333, 0.6667, 0.4279], ["N", 0.3333, 0.1667, 0.4279], ["N", 0.5, 0.5, 0.4279], ["N", 0.6667, 0.8333, 0.4279], ["N", 0.5, 0.0, 0.4279], ["N", 0.6667, 0.3333, 0.4279], ["N", 0.8333, 0.6667, 0.4279], ["N", 0.8333, 0.1667, 0.4279], ["Ga", 0.0, 0.5, 0.3853], ["Ga", 0.1667, 0.8333, 0.3853], ["Ga", 0.0, 0.0, 0.3853], ["Ga", 0.1667, 0.3333, 0.3853], ["Ga", 0.3333, 0.6667, 0.3853], ["Ga", 0.3333, 0.1667, 0.3853], ["Ga", 0.5, 0.5, 0.3853], ["Ga", 0.6667, 0.8333, 0.3853], ["Ga", 0.5, 0.0, 0.3853], ["Ga", 0.6667, 0.3333, 0.3853], ["Ga", 0.8333, 0.6667, 0.3853], ["Ga", 0.8333, 0.1667, 0.3853], ["N", 0.1667, 0.6667, 0.3713], ["N", 0.3333, 1.0, 0.3713], ["N", 0.1667, 0.1667, 0.3713], ["N", 0.3333, 0.5, 0.3713], ["N", 0.5, 0.8333, 0.3713], ["N", 0.5, 0.3333, 0.3713], ["N", 0.6667, 0.6667, 0.3713], ["N", 0.8333, 1.0, 0.3713], ["N", 0.6667, 0.1667, 0.3713], ["N", 0.8333, 0.5, 0.3713], ["N", 0.0, 0.8333, 0.3713], ["N", 1.0, 0.3333, 0.3713], ["H", 0.3333, 1.0, 0.3491], ["H", 0.1667, 0.1667, 0.3491], ["H", 0.3333, 0.5, 0.3491], ["H", 0.5, 0.8333, 0.3491], ["H", 0.6667, 0.6667, 0.3491], ["H", 0.6667, 0.1667, 0.3491], ["H", 0.8333, 0.5, 0.3491], ["H", 0.0, 0.8333, 0.3491], ["H", 1.0, 0.3333, 0.3491], ["Ga", 0.9975, 0.5011, 1.0], ["Ga", 0.1649, 0.8337, 0.0027], ["Ga", 0.9949, 0.9971, 0.9991], ["Ga", 0.1541, 0.3285, 0.9986], ["Ga", 0.3344, 0.666, 0.0003], ["Ga", 0.3306, 0.1692, 0.9991], ["Ga", 0.4957, 0.4997, 0.9987], ["Ga", 0.664, 0.8381, 0.9996], ["Ga", 0.4887, 0.9964, 0.0003], ["Ga", 0.6637, 0.3335, 0.0007], ["Ga", 0.8316, 0.6669, 0.0031], ["Ga", 0.8251, 0.1665, 0.9991], ["N", 0.167, 0.6656, 0.0143], ["N", 0.3284, 0.0035, 0.0148], ["N", 0.1609, 0.1651, 0.0126], ["N", 0.3253, 0.493, 0.0131], ["N", 0.499, 0.8346, 0.0148], ["N", 0.4976, 0.3357, 0.0135], ["N", 0.6633, 0.6697, 0.0132], ["N", 0.8312, 0.0024, 0.0133], ["N", 0.6581, 0.1632, 0.0138], ["N", 0.8306, 0.4989, 0.0149], ["N", 0.9995, 0.8361, 0.0152], ["N", 0.991, 0.3321, 0.014], ["Ga", 0.1669, 0.6659, 0.0567], ["Ga", 0.3334, 0.0012, 0.057], ["Ga", 0.1659, 0.1665, 0.0558], ["Ga", 0.3319, 0.4985, 0.0559], ["Ga", 0.5002, 0.8337, 0.0568], ["Ga", 0.4996, 0.3338, 0.0562], ["Ga", 0.6655, 0.6672, 0.0563], ["Ga", 0.8332, 0.0005, 0.0561], ["Ga", 0.6657, 0.166, 0.0563], ["Ga", 0.8333, 0.4993, 0.057], ["Ga", 0.0005, 0.8347, 0.0572], ["Ga", 0.9988, 0.3331, 0.0563], ["N", 0.0, 0.5, 0.0706], ["N", 0.1667, 0.8333, 0.0706], ["N", 0.0, 0.0, 0.0706], ["N", 0.1667, 0.3333, 0.0706], ["N", 0.3333, 0.6667, 0.0706], ["N", 0.3333, 0.1667, 0.0706], ["N", 0.5, 0.5, 0.0706], ["N", 0.6667, 0.8333, 0.0706], ["N", 0.5, 0.0, 0.0706], ["N", 0.6667, 0.3333, 0.0706], ["N", 0.8333, 0.6667, 0.0706], ["N", 0.8333, 0.1667, 0.0706], ["Ga", 0.0, 0.5, 0.1133], ["Ga", 0.1667, 0.8333, 0.1133], ["Ga", 0.0, 0.0, 0.1133], ["Ga", 0.1667, 0.3333, 0.1133], ["Ga", 0.3333, 0.6667, 0.1133], ["Ga", 0.3333, 0.1667, 0.1133], ["Ga", 0.5, 0.5, 0.1133], ["Ga", 0.6667, 0.8333, 0.1133], ["Ga", 0.5, 0.0, 0.1133], ["Ga", 0.6667, 0.3333, 0.1133], ["Ga", 0.8333, 0.6667, 0.1133], ["Ga", 0.8333, 0.1667, 0.1133], ["N", 0.1667, 0.6667, 0.1272], ["N", 0.3333, 1.0, 0.1272], ["N", 0.1667, 0.1667, 0.1272], ["N", 0.3333, 0.5, 0.1272], ["N", 0.5, 0.8333, 0.1272], ["N", 0.5, 0.3333, 0.1272], ["N", 0.6667, 0.6667, 0.1272], ["N", 0.8333, 1.0, 0.1272], ["N", 0.6667, 0.1667, 0.1272], ["N", 0.8333, 0.5, 0.1272], ["N", 0.0, 0.8333, 0.1272], ["N", 1.0, 0.3333, 0.1272], ["Ga", 0.1667, 0.6667, 0.1699], ["Ga", 0.3333, 1.0, 0.1699], ["Ga", 0.1667, 0.1667, 0.1699], ["Ga", 0.3333, 0.5, 0.1699], ["Ga", 0.5, 0.8333, 0.1699], ["Ga", 0.5, 0.3333, 0.1699], ["Ga", 0.6667, 0.6667, 0.1699], ["Ga", 0.8333, 1.0, 0.1699], ["Ga", 0.6667, 0.1667, 0.1699], ["Ga", 0.8333, 0.5, 0.1699], ["Ga", 0.0, 0.8333, 0.1699], ["Ga", 1.0, 0.3333, 0.1699], ["N", 0.0, 0.5, 0.1838], ["N", 0.1667, 0.8333, 0.1838], ["N", 0.0, 0.0, 0.1838], ["N", 0.1667, 0.3333, 0.1838], ["N", 0.3333, 0.6667, 0.1838], ["N", 0.3333, 0.1667, 0.1838], ["N", 0.5, 0.5, 0.1838], ["N", 0.6667, 0.8333, 0.1838], ["N", 0.5, 0.0, 0.1838], ["N", 0.6667, 0.3333, 0.1838], ["N", 0.8333, 0.6667, 0.1838], ["N", 0.8333, 0.1667, 0.1838], ["Ga", 0.0, 0.5, 0.2265], ["Ga", 0.1667, 0.8333, 0.2265], ["Ga", 0.0, 0.0, 0.2265], ["Ga", 0.1667, 0.3333, 0.2265], ["Ga", 0.3333, 0.6667, 0.2265], ["Ga", 0.3333, 0.1667, 0.2265], ["Ga", 0.5, 0.5, 0.2265], ["Ga", 0.6667, 0.8333, 0.2265], ["Ga", 0.5, 0.0, 0.2265], ["Ga", 0.6667, 0.3333, 0.2265], ["Ga", 0.8333, 0.6667, 0.2265], ["Ga", 0.8333, 0.1667, 0.2265], ["N", 0.1667, 0.6667, 0.2405], ["N", 0.3333, 1.0, 0.2405], ["N", 0.1667, 0.1667, 0.2405], ["N", 0.3333, 0.5, 0.2405], ["N", 0.5, 0.8333, 0.2405], ["N", 0.5, 0.3333, 0.2405], ["N", 0.6667, 0.6667, 0.2405], ["N", 0.8333, 1.0, 0.2405], ["N", 0.6667, 0.1667, 0.2405], ["N", 0.8333, 0.5, 0.2405], ["N", 0.0, 0.8333, 0.2405], ["N", 1.0, 0.3333, 0.2405], ["H", 0.3333, 1.0, 0.2627], ["H", 0.1667, 0.1667, 0.2627], ["H", 0.3333, 0.5, 0.2627], ["H", 0.5, 0.8333, 0.2627], ["H", 0.6667, 0.6667, 0.2627], ["H", 0.6667, 0.1667, 0.2627], ["H", 0.8333, 0.5, 0.2627], ["H", 0.0, 0.8333, 0.2627], ["H", 1.0, 0.3333, 0.2627], ["O", 0.2066, 0.8622, 0.7541], ["O", 0.815, 0.5424, 0.9156], ["O", 0.0313, 0.3875, 0.8477], ["Ti", 0.058, 0.4046, 0.7535], ["O", 0.2566, 0.0542, 0.9009], ["Ti", 0.9794, 0.6505, 0.9421], ["O", 0.2775, 0.9581, 0.8076], ["O", 0.1071, 0.6566, 0.8167], ["Ti", 0.6517, 0.4185, 0.6854], ["O", 0.0146, 0.7758, 0.9092], ["Ti", 0.8117, 0.5239, 0.7601], ["O", 0.3346, 0.1805, 0.9594], ["N", 0.883, 0.4038, 0.75], ["O", 0.1461, 0.637, 0.8873], ["O", 0.5335, 0.3229, 0.909], ["O", 0.6159, 0.1383, 0.9122], ["O", 0.5504, 0.1421, 0.8469], ["Ti", 0.6952, 0.3438, 0.9235], ["N", 0.511, 0.6521, 0.8178], ["Ti", 0.3279, 0.0043, 0.6675], ["Ti", 0.3506, 0.4818, 0.6711], ["Ti", 0.9581, 0.2631, 0.9337], ["Ti", 0.8178, 0.6931, 0.8938], ["Ti", 0.979, 0.0977, 0.7642], ["O", 0.3913, 0.8001, 0.7051], ["O", 0.8839, 0.0865, 0.9132], ["N", 0.3584, 0.5741, 0.9067], ["O", 0.156, 0.1716, 0.7985], ["B", 0.4995, 0.9378, 0.7744], ["Ti", 0.5682, 0.0366, 0.8779], ["O", 0.8662, 0.1955, 0.6509], ["Ti", 0.2105, 0.0543, 0.7821], ["O", 0.3505, 0.4108, 0.7082], ["O", 0.547, 0.2586, 0.7068], ["N", 0.5387, 0.8756, 0.9049], ["Ti", 0.3533, 0.2218, 0.9218], ["N", 0.4455, 0.9585, 0.9597], ["O", 0.0853, 0.2922, 0.9606], ["O", 0.8799, 0.1029, 0.7971], ["O", 0.8584, 0.5409, 0.7993], ["O", 0.6756, 0.3371, 0.9609], ["Ti", 0.9542, 0.4436, 0.8166], ["O", 0.3445, 0.1528, 0.6506], ["O", 0.1775, 0.8204, 0.9623], ["O", 0.11, 0.8319, 0.8525], ["N", 0.8943, 0.6941, 0.6525], ["O", 0.8701, 0.3466, 0.9101], ["Ti", 0.5183, 0.8564, 0.6758], ["Ti", 0.4997, 0.6566, 0.9384], ["O", 0.6403, 0.3818, 0.8405], ["O", 0.7006, 0.7133, 0.919], ["N", 0.1777, 0.3593, 0.6544], ["O", 0.1156, 0.2679, 0.7458], ["O", 0.7632, 0.9085, 0.8365], ["Ti", 0.0616, 0.8467, 0.7308], ["O", 0.1534, 0.8626, 0.6502], ["O", 0.4172, 0.7956, 0.7692], ["O", 0.6692, 0.8252, 0.6539], ["Ti", 0.4851, 0.6606, 0.776], ["O", 0.2972, 0.0071, 0.7067], ["O", 0.5212, 0.6643, 0.7347], ["Ti", 0.3136, 0.3406, 0.7449], ["B", 0.6489, 0.2631, 0.8353], ["O", 0.3574, 0.9011, 0.8672], ["B", 0.76, 0.971, 0.7167], ["N", 0.7612, 0.6383, 0.8522], ["O", 0.3817, 0.6769, 0.9618], ["O", 0.0048, 0.8433, 0.6914], ["O", 0.7932, 0.1548, 0.9585], ["Ti", 0.7356, 0.0707, 0.8197], ["O", 0.0022, 0.5153, 0.9595], ["N", 0.3476, 0.19, 0.7562], ["O", 0.2871, 0.8295, 0.9196], ["Ti", 0.9786, 0.6138, 0.6781], ["Ti", 0.3521, 0.7247, 0.8897], ["B", 0.7535, 0.5008, 0.8501], ["Ti", 0.2556, 0.8225, 0.8313], ["O", 0.0366, 0.1569, 0.8523], ["N", 0.7442, 0.0888, 0.8624], ["O", 0.4804, 0.4667, 0.6514], ["O", 0.6644, 0.9831, 0.7003], ["O", 0.2762, 0.3238, 0.9115], ["N", 0.8881, 0.5131, 0.8557], ["Ti", 0.2643, 0.7495, 0.734], ["Ti", 0.1914, 0.8784, 0.8913], ["O", 0.2045, 0.5721, 0.7468], ["O", 0.9572, 0.9641, 0.9589], ["O", 0.386, 0.6626, 0.6552], ["N", 0.8312, 0.4674, 0.7005], ["O", 0.8763, 0.6852, 0.9645], ["Ti", 0.0068, 0.3419, 0.668], ["Ti", 0.955, 0.6973, 0.8292], ["O", 0.3687, 0.4681, 0.7728], ["O", 0.6437, 0.4891, 0.7488], ["O", 0.5066, 0.0336, 0.7549], ["O", 0.7595, 0.2681, 0.819], ["B", 0.3841, 0.5928, 0.8343], ["N", 0.0559, 0.3807, 0.7945], ["Ti", 0.0006, 0.4645, 0.8808], ["O", 0.6802, 0.6064, 0.6934], ["B", 0.3061, 0.8707, 0.9485], ["O", 0.6833, 0.7354, 0.777], ["O", 0.5719, 0.9747, 0.8002], ["O", 0.9737, 0.9443, 0.6503], ["B", 0.2476, 0.4287, 0.9076], ["O", 0.507, 0.5243, 0.9589], ["O", 0.2938, 0.4491, 0.8354], ["Ti", 0.8337, 0.9122, 0.9313], ["Ti", 0.6855, 0.6772, 0.734], ["O", 0.3507, 0.6858, 0.8479], ["O", 0.667, 0.8636, 0.9571], ["O", 0.8402, 0.065, 0.7381], ["Ti", 0.7141, 0.7434, 0.8193], ["O", 0.1105, 0.6994, 0.7098], ["N", 0.0525, 0.9822, 0.7561], ["O", 0.1069, 0.3866, 0.9049], ["O", 0.8967, 0.6998, 0.7445], ["B", 0.8889, 0.4034, 0.7187], ["Ti", 0.6036, 0.996, 0.9382], ["Ti", 0.4377, 0.124, 0.7322], ["O", 0.8905, 0.8905, 0.8903], ["N", 0.7834, 0.8535, 0.7127], ["B", 0.0157, 0.8455, 0.6596], ["O", 0.9829, 0.362, 0.7086], ["Ti", 0.1272, 0.3034, 0.8242], ["Ti", 0.8796, 0.0349, 0.8696], ["N", 0.4682, 0.9665, 0.6536], ["Ti", 0.7914, 0.7881, 0.6761], ["O", 0.6679, 0.3656, 0.6505], ["O", 0.9097, 0.8037, 0.8093], ["N", 0.0203, 0.5086, 0.6531]]}, "definitions": "The barrier for holes is the channel's valence edge less the insulator's, and that for electrons is the insulator's conduction edge less the channel's. By our own rule, the glass's valence edge passes over one filled level for every 20 anions, which in oxides usually puts it 0.2 to 0.7 eV under the highest, and with nitrogen can put it further. Its conduction edge passes over up to as many empty levels that are spread over fewer than ten atoms.", "run_times": ["r²SCAN and HSE06 on the channel's crystal (4 atoms): 11 s on 16 vCPUs (Intel Xeon).", "melt, quench and vibrations of the glass with PET-MAD, 6 runs (109 atoms): 2,207 to 2,312 s each on 4 vCPUs (AMD EPYC).", "r²SCAN relaxation of the glass in the DFT code, 6 runs (109 atoms): 179 to 1,024 s each on 16 vCPUs (AMD EPYC, Intel Xeon).", "levels of the glass in the DFT code, once with HSE06 and twice with dielectric-dependent PBE0, 6 runs (109 atoms): 311 to 602 s each on 16 vCPUs (AMD EPYC, Intel Xeon).", "melt and quench of the insulator on the channel with PET-MAD, 10 runs (299 atoms): 1,542 to 3,973 s each on 16 vCPUs (AMD EPYC).", "r²SCAN relaxation of the stack in the DFT code, 10 runs (389 atoms): 421 to 903 s each on 16 vCPUs (AMD EPYC, Intel Xeon)."]}